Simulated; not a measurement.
{"formula": "Ba2PO3N", "space_group": "Pnma", "property": "Seebeck coefficient against doping and temperature", "of": {"carriers": "electrons"}, "method": {"name": "Boltzmann equation at a constant relaxation time, on HSE06's bands with spin–orbit coupling, as our own script fitted them to its levels and r²SCAN's", "program": "The DFT code and BoltzTraP2 26.3.1", "known_error": "In our only tests with gaps over 1 eV in r²SCAN, on three oxides and TiCoSb, whose gaps reach 2.2 eV, it fell short of all 14 measured coefficients, typically by a third. Our checks add no k-points between the lines that a note describes, so a value can occasionally be off by several times what they show, above all where many bands cross near an edge, as in a supercell."}, "notes": ["Each mass is that of one parabolic band with as many electrons and the same conductivity or Seebeck coefficient.", "The values without an axis are for grains of all orientations side by side.", "While one sign of carrier conducts, the coefficient depends on how the relaxation time changes with energy, and not on its length. The second set of values has scattering in proportion to the density of states, which in doped crystals missed measurements by more, nearly always falling short, and sometimes had the wrong sign.", "The highest power factor is sought among the dopings of 10¹⁷ to 10²¹ per cm³ that give the coefficient the carriers' own sign, and leave the Fermi level within 0.5 eV of the gap.", "Doping only moves the Fermi level in the static crystal's bands, which is crude at 10²¹ per cm³. Phonon drag and polarons are left out, and whether the crystal can be so doped or so heated isn't calculated.", "The remaining notes are on the crystal's structure and ground state.", "The gap in r²SCAN is typically 20 to 30% too narrow, by our tests."], "structure": {"cell": {"a": 7.567, "b": 5.771, "c": 10.287}, "sites": [["Ba", "4c", -0.0025, 0.25, 0.1956], ["Ba", "4c", 0.3413, 0.25, 0.9147], ["P", "4c", 0.2704, 0.25, 0.5778], ["O", "4c", 0.4785, 0.25, 0.5825], ["O", "8d", 0.2107, 0.0323, 0.6601], ["N", "4c", 0.1835, 0.25, 0.438]], "relaxed_in": "r²SCAN", "starting_structure": "a calculated one from the Open Quantum Materials Database"}, "values": {"net_doping_per_cm3": [1e+18, 1e+19, 1e+20, 1e+21], "seebeck_coefficient_microvolt_per_K": {"300 K": [-601, -404, -214, -67], "600 K": [-690, -491, -295, -115], "900 K": [-735, -537, -340, -151]}, "seebeck_coefficient_with_scattering_by_density_of_states_microvolt_per_K": {"300 K": [-544, -348, -165, -49], "600 K": [-639, -441, -248, -85], "900 K": [-689, -491, -294, -113]}, "seebeck_coefficient_by_axis_microvolt_per_K": {"a": {"300 K": [-617, -419, -227, -71], "600 K": [-697, -499, -301, -110], "900 K": [-730, -531, -333, -134]}, "b": {"300 K": [-598, -401, -213, -70], "600 K": [-693, -495, -300, -122], "900 K": [-743, -544, -347, -160]}, "c": {"300 K": [-590, -392, -200, -45], "600 K": [-664, -466, -269, -96], "900 K": [-715, -516, -320, -141]}}, "conductivity_over_relaxation_time_1e18_per_ohm_m_s": {"300 K": [0.019, 0.19, 2.0, 19], "600 K": [0.019, 0.19, 1.9, 18], "900 K": [0.018, 0.18, 1.8, 17]}, "conductivity_over_relaxation_time_by_axis_1e18_per_ohm_m_s": {"a": {"300 K": [0.014, 0.14, 1.5, 17], "600 K": [0.016, 0.16, 1.6, 16], "900 K": [0.015, 0.15, 1.5, 14]}, "b": {"300 K": [0.033, 0.33, 3.3, 33], "600 K": [0.033, 0.33, 3.3, 32], "900 K": [0.032, 0.32, 3.2, 31]}, "c": {"300 K": [0.011, 0.11, 1.1, 7.6], "600 K": [0.0093, 0.093, 0.91, 7.0], "900 K": [0.0079, 0.079, 0.77, 6.5]}}, "fermi_level_above_the_conduction_band_bottom_eV": {"300 K": [-0.11, -0.05, 0.02, 0.16], "600 K": [-0.28, -0.16, -0.04, 0.14], "900 K": [-0.47, -0.29, -0.11, 0.12]}, "conductivity_mass_in_electron_masses": {"300 K": [1.5, 1.5, 1.4, 1.5], "600 K": [1.5, 1.5, 1.5, 1.5], "900 K": [1.6, 1.6, 1.6, 1.7]}, "seebeck_mass_in_electron_masses": {"300 K": [2.3, 2.3, 2.3, 2.3], "600 K": [2.3, 2.3, 2.3, 2.1], "900 K": [2.2, 2.2, 2.2, 2.0]}, "highest_power_factor_over_relaxation_time_1e10_W_per_m_K2_s": {"300 K": 11, "600 K": 26, "900 K": 39}, "doping_at_that_power_factor_per_cm3": {"300 K": 3e+20, "600 K": 6e+20, "900 K": 8e+20}, "seebeck_coefficient_at_that_power_factor_microvolt_per_K": {"300 K": -129, "600 K": -154, "900 K": -165}, "gap_of_these_bands_eV": 4.94}, "ground_state": {"method": "r²SCAN", "program": "dft", "energy_above_hull_meV_per_atom": 0, "magnetic_order": "none"}, "notes_on_the_results": {"notes": ["The bands are r²SCAN's, corrected by a fit to HSE06's own levels at 36 k-points. Near the edges the fit misses a point that is left out of it by about 3 meV, on average.", "The bands have a gap of 4.94 eV, against a gap of 4.10 eV in r²SCAN with spin–orbit coupling.", "Within 0.3 eV of their bottom, the conduction bands have minima at Γ (one valley), at Γ (one valley, 0.03 eV higher) and at Γ (one valley, 0.10 eV higher).", "The sums count the calculated bands' states within 1.2 eV of the band edges, with BoltzTraP2's limit on the Fermi function's argument (fd._FD_XMAX) set to 60. For the second set, our script finds the mean squared velocity at each energy in bins of 0.005 meV, on up to eight randomly shifted k-meshes.", "BoltzTraP2 interpolated the bands from 324 k-points that symmetry leaves distinct, and misses further points near the edges by about 1 meV. The crystal's lattice planes lie up to 10.3 Å apart, so each k-point near a band edge was put on a line of 12 across the zone, at right angles to those planes. As a check, the sums were repeated with lines of half as many, and with a Fourier series that is smoother from one line to the next, each time with other random shifts. That changes the given tables of Seebeck coefficients and conductivities by 3% or less, with a coefficient's size taken as at least 86 μV/K and at most 500."]}, "run_times": {"this_property": ["r²SCAN+SOC single point with band energies, 6 runs (28 atoms, 24 k-points): from 12 s (bands at 6 k-points) to 88 s (bands at 70 k-points) on 16 vCPUs, summing to 3.9 min.", "Gaussian-process model of a hybrid's correction to the bands, 3 runs: 2 s each on 4 vCPUs (Intel Xeon), summing to 6 s.", "HSE06+SOC single point with band energies, 4 runs (28 atoms, 12 k-points, light settings): from 55 s to 2.7 min (both of those: bands at 6 k-points) on 32 vCPUs, summing to 7.8 min.", "r²SCAN+SOC single point with band energies, 2 runs (28 atoms, 24 k-points): 96 s (bands at 72 k-points) and 1.8 min (bands at 73 k-points) on 16 vCPUs (Intel Xeon).", "BoltzTraP2, band interpolation and Boltzmann transport, 3 runs (28 atoms, 18 bands): from 13 s (251 irreducible k-points) to 17 s (324 irreducible k-points) on 4 vCPUs (Intel Xeon), summing to 46 s.", "BoltzTraP2, band interpolation and search for valleys (28 atoms, 18 bands, 185 irreducible k-points): 1 s on 4 vCPUs (Intel Xeon).", "Together these used 6.1 vCPU-hours."]}}